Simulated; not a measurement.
{"material": "amorphous SiO₂/largely crystalline HfO₂ with an oxide layer of 75% Dy and 25% Zr", "family": "dipole layers between amorphous silica and largely crystalline hafnia", "design": {"dopant": "Dy", "codopant": "Zr", "share": 25}, "added_cations_1e14_per_cm2": {"Dy": 5.44, "Zr": 1.81}, "method": "Learned potentials made this structure. NEP89 quenched the two films, and PET-MAD relaxed them, and then, with every mass set to 25 u, melted the middle of the stack at 5000 K, held it at 3200 K for 4.5 ps, cooled it to 1400 K in 9 ps and then to 100 K, and relaxed it. r²SCAN in our DFT code at 500 eV (PAW, Γ point, dipole correction) then relaxed it for up to 12 steps, towards 0.12 eV/Å. Atoms tagged 0 stayed where the potentials put them, and those tagged 2 moved as one body. The undoped stacks' and crystalline oxides' values were calculated beforehand in our DFT code, with the same PAW files. A threshold shift is the vacuum step of a blank, which is the same stack with a layer of HfO₂, less this stack's. The learned potential is poor for open 4f shells, so it melted Y in place of Dy, and only the DFT relaxation tells the two apart. There Dy is trivalent, with its 4f electrons held in the core, so their levels are left out of the gap.", "check_against_measurements": "This method missed its check: for six elements, differences between mean shifts were 0.32 V off, where 0.25 was allowed and predicting no change gives 0.44. That supports a large change's direction, and not its size. The other quantities are unchecked. Measured with Dy alone, in other stacks: about −0.25 V from a 1 nm cap, of which an unknown share reached the interface (Van Elshocht et al., Journal of Vacuum Science and Technology B 27, 209, 2009). No measured shift was compared for Zr.", "limits": "There is no silicon channel, gate metal or fixed charge, and the layer was put at the interface by hand. The potentials have no explicit long-range electrostatics. PET-MAD's energies favour large dipoles more than r²SCAN's do, so it probably exaggerates differences between layers. The slab's free faces can set its gap. The melt's height is fixed by an assumed volume for each oxide, which the added thickness mostly repeats.", "note": "This is one small glass. Its step scatters from glass to glass by 0.6 to 1.2 V, depending on the layer, so only the mean of many is a prediction. A state's shares are as our DFT code divides it among the atoms, and another division would give other shares.", "caution": "Some of these results are doubtful; see the notes after them.", "zero_of_the_shifts": "The blank only adds HfO₂ to HfO₂, which should shift nothing, yet its vacuum step lies 0.26 ± 0.05 V from that of the stack with no layer, for an unknown cause. So the zero of these shifts is unsure by about that much, and those from the blank were mostly more negative than the measured ones.", "threshold_shift_of_all_cells_V": {"mean": -0.361, "standard_error": 0.074, "cells": 127, "mean_from_the_stack_with_no_layer": -0.1}, "r2SCAN": {"vacuum_step_hafnia_less_silica_eV": -2.005, "slab_gap_eV": 3.668, "highest_filled_state_shares": {"O": 0.94, "Si": 0.03, "Hf": 0.0, "Dy": 0.03, "Zr": 0.0}, "lowest_empty_state_shares": {"O": 0.39, "Si": 0.0, "Hf": 0.61, "Dy": 0.0, "Zr": 0.0}, "threshold_shift_V": 1.551, "largest_force_left_eV_per_angstrom": 0.089, "dopants": {"Dy": {"effective_coordination_number": 5.22, "oxygen_bond_angstrom": 2.255, "share_of_its_oxygens_on_Si": 0.42, "share_of_its_oxygens_on_Hf": 0.65}, "Zr": {"effective_coordination_number": 6.21, "oxygen_bond_angstrom": 2.129, "share_of_its_oxygens_on_Si": 0.0, "share_of_its_oxygens_on_Hf": 0.91}}, "Si_O_Si_bridges": 42, "oxygens_on_one_Si": 12, "O_O_bonds": 0}, "structure_from_the_learned_potentials": {"cell_angstrom": [10.5, 10.5, 30.0], "elements": "O O Si Si Si O O O Si O O Si O O Si O Si O Si Si O O O O O Si O Si O O O O Si O Si Si O O Si O O O O Si O O O O O O Si O O Si O O O O O O Si O Si O Si Si O O O Si Si O O O O O O O Hf O O Hf O Hf O Hf Hf O Hf O Hf Hf O O Hf O O O Hf O O O O O O Hf O O Hf O O Hf O O Hf O Hf O Hf O Hf Hf Hf O Hf O Hf O O O Hf O O O O O O O O O Hf O O Hf O O Dy O Dy O O Zr O O O Dy Dy O O Dy O Dy O O Zr", "tags": "111000111001100110111010000111100000001000100111101011110011111010111000221111211121221112211211222122211221112111112111122122111212121122111112111111111111111111111", "positions_angstrom": [[5.897, 10.336, 11.539], [9.552, 10.358, 11.283], [0.599, 6.5, 11.478], [5.177, 0.056, 7.209], [10.236, 8.836, 7.595], [8.065, 0.122, 8.908], [5.408, 4.288, 11.0], [1.663, 10.254, 10.708], [8.461, 4.952, 12.29], [1.141, 4.42, 7.988], [4.697, 5.555, 6.028], [2.202, 5.354, 13.74], [8.208, 4.244, 13.728], [2.021, 5.082, 5.623], [1.091, 3.98, 6.422], [0.895, 9.69, 13.168], [5.858, 9.814, 13.089], [6.965, 6.523, 7.171], [8.815, 9.682, 9.995], [4.97, 5.251, 9.81], [1.14, 6.12, 9.988], [5.476, 10.496, 8.772], [8.243, 6.536, 9.602], [4.266, 1.364, 6.81], [8.49, 2.088, 7.179], [3.159, 6.142, 6.154], [2.283, 10.496, 5.838], [5.448, 0.681, 10.232], [0.146, 8.027, 11.373], [1.844, 2.431, 10.723], [5.665, 6.726, 10.175], [9.384, 10.019, 6.799], [2.674, 8.983, 6.352], [4.204, 9.258, 6.929], [2.622, 1.268, 6.822], [8.585, 3.684, 6.835], [8.774, 4.814, 8.016], [2.877, 6.382, 7.741], [2.361, 1.058, 10.024], [6.706, 0.15, 6.602], [2.934, 7.616, 5.47], [1.292, 8.655, 7.183], [1.386, 4.772, 14.974], [8.154, 0.487, 7.33], [1.854, 2.555, 6.243], [7.67, 8.664, 10.555], [3.363, 5.049, 9.721], [0.333, 2.751, 12.831], [7.999, 3.852, 11.163], [9.471, 7.399, 7.402], [6.53, 3.153, 11.225], [7.084, 4.106, 6.244], [7.544, 6.313, 12.062], [1.842, 2.837, 12.319], [6.37, 2.007, 10.097], [5.65, 6.293, 15.877], [10.009, 3.853, 5.989], [5.543, 4.683, 8.392], [7.993, 2.106, 16.317], [9.988, 5.456, 11.981], [7.201, 7.103, 10.69], [3.421, 6.224, 14.495], [0.475, 9.599, 11.606], [2.164, 1.002, 8.382], [4.062, 6.331, 16.037], [2.068, 5.464, 8.804], [2.641, 1.825, 13.334], [3.903, 1.05, 10.441], [6.222, 2.502, 12.648], [8.352, 6.4, 8.034], [6.032, 5.204, 6.918], [10.206, 9.215, 9.175], [9.311, 3.388, 22.885], [1.806, 10.248, 22.267], [9.955, 1.844, 21.036], [8.744, 0.999, 14.042], [8.119, 2.89, 18.813], [9.909, 6.624, 18.823], [3.248, 8.649, 22.715], [8.589, 10.426, 18.427], [7.568, 4.657, 20.861], [6.637, 10.037, 18.543], [9.89, 8.732, 24.53], [5.796, 3.719, 21.408], [1.836, 1.653, 24.192], [3.017, 1.612, 22.529], [7.362, 2.474, 14.27], [4.87, 5.726, 21.399], [9.368, 1.745, 17.71], [4.065, 3.43, 22.681], [8.623, 1.469, 22.681], [0.521, 0.163, 20.648], [2.776, 8.28, 20.707], [6.747, 4.804, 23.426], [5.848, 0.129, 21.695], [1.638, 6.634, 12.817], [9.702, 7.082, 22.644], [7.149, 7.795, 24.457], [5.873, 6.668, 23.505], [3.039, 10.446, 18.562], [9.816, 10.223, 22.39], [1.441, 3.604, 22.392], [1.917, 8.7, 24.345], [6.848, 2.055, 21.938], [2.165, 6.616, 18.817], [0.563, 6.975, 24.105], [1.66, 6.864, 22.407], [2.111, 1.658, 20.686], [6.048, 7.645, 20.416], [2.308, 5.108, 20.742], [1.829, 5.079, 24.415], [3.784, 1.757, 18.987], [5.637, 1.275, 18.265], [5.661, 2.908, 15.389], [7.011, 7.111, 17.042], [4.634, 1.605, 20.895], [8.656, 5.292, 22.646], [4.864, 6.887, 18.869], [0.971, 3.402, 20.36], [10.479, 3.713, 18.527], [0.855, 6.882, 20.34], [2.96, 5.225, 22.706], [0.448, 3.437, 24.086], [7.38, 7.858, 18.902], [8.319, 8.591, 23.052], [9.832, 1.472, 24.373], [3.253, 8.388, 18.626], [10.179, 5.084, 20.889], [8.735, 7.806, 16.39], [7.316, 10.385, 23.049], [3.709, 5.254, 19.244], [9.852, 5.262, 24.426], [0.511, 0.921, 18.777], [5.333, 8.44, 22.268], [7.356, 7.026, 21.986], [5.009, 9.295, 19.663], [3.878, 6.815, 23.767], [4.244, 0.072, 22.953], [2.412, 10.399, 15.298], [0.021, 8.778, 20.099], [8.814, 4.797, 19.206], [5.131, 3.753, 19.433], [3.63, 5.108, 17.073], [0.624, 10.322, 23.979], [7.003, 8.766, 13.473], [4.309, 9.42, 13.418], [1.688, 3.786, 16.85], [3.512, 7.791, 16.529], [7.995, 9.737, 15.095], [1.323, 8.814, 17.736], [3.133, 1.98, 16.92], [9.812, 8.648, 17.963], [2.55, 3.465, 18.957], [6.434, 9.164, 16.792], [0.467, 2.053, 16.329], [6.401, 3.284, 17.381], [4.144, 1.378, 14.796], [7.471, 5.274, 17.785], [7.194, 9.582, 20.654], [2.617, 8.551, 14.188], [6.128, 0.483, 14.279], [0.383, 1.152, 14.183], [2.555, 4.3, 12.574], [10.088, 10.167, 16.402], [1.584, 0.291, 17.044]]}, "structure_after_r2SCAN": {"cell_angstrom": [10.5, 10.5, 30.0], "elements": "O O Si Si Si O O O Si O O Si O O Si O Si O Si Si O O O O O Si O Si O O O O Si O Si Si O O Si O O O O Si O O O O O O Si O O Si O O O O O O Si O Si O Si Si O O O Si Si O O O O O O O Hf O O Hf O Hf O Hf Hf O Hf O Hf Hf O O Hf O O O Hf O O O O O O Hf O O Hf O O Hf O O Hf O Hf O Hf O Hf Hf Hf O Hf O Hf O O O Hf O O O O O O O O O Hf O O Hf O O Dy O Dy O O Zr O O O Dy Dy O O Dy O Dy O O Zr", "tags": "111000111001100110111010000111100000001000100111101011110011111010111000221111211121221112211211222122211221112111112111122122111212121122111112111111111111111111111", "positions_angstrom": [[5.914, 10.405, 11.503], [9.536, 10.441, 11.245], [0.565, 6.6, 11.404], [5.177, 0.056, 7.209], [10.236, 8.836, 7.595], [8.065, 0.122, 8.908], [5.415, 4.354, 10.978], [1.657, 10.347, 10.716], [8.448, 5.034, 12.243], [1.141, 4.42, 7.988], [4.697, 5.555, 6.028], [2.203, 5.504, 13.612], [8.208, 4.341, 13.69], [2.021, 5.082, 5.623], [1.091, 3.98, 6.422], [0.836, 9.805, 13.144], [5.831, 9.938, 13.06], [6.965, 6.523, 7.171], [8.815, 9.696, 9.986], [4.958, 5.298, 9.783], [1.121, 6.193, 9.934], [5.476, 10.496, 8.772], [8.225, 6.557, 9.599], [4.266, 1.364, 6.81], [8.49, 2.088, 7.179], [3.159, 6.142, 6.154], [2.283, 10.496, 5.838], [5.454, 0.74, 10.196], [0.095, 8.123, 11.347], [1.867, 2.536, 10.619], [5.637, 6.782, 10.131], [9.384, 10.019, 6.799], [2.674, 8.983, 6.352], [4.204, 9.258, 6.929], [2.622, 1.268, 6.822], [8.585, 3.684, 6.835], [8.774, 4.814, 8.016], [2.877, 6.382, 7.741], [2.376, 1.122, 10.002], [6.706, 0.15, 6.602], [2.934, 7.616, 5.47], [1.292, 8.655, 7.183], [1.362, 4.947, 14.836], [8.154, 0.487, 7.33], [1.854, 2.555, 6.243], [7.667, 8.695, 10.565], [3.353, 5.077, 9.732], [0.326, 2.917, 12.682], [8.002, 3.917, 11.126], [9.471, 7.399, 7.402], [6.534, 3.217, 11.152], [7.084, 4.106, 6.244], [7.49, 6.362, 12.039], [1.844, 2.978, 12.2], [6.378, 2.066, 10.029], [5.601, 6.488, 15.764], [10.009, 3.853, 5.989], [5.543, 4.683, 8.392], [7.812, 2.095, 16.235], [9.961, 5.568, 11.934], [7.169, 7.146, 10.66], [3.41, 6.38, 14.366], [0.451, 9.687, 11.574], [2.164, 1.002, 8.382], [4.015, 6.503, 15.91], [2.068, 5.464, 8.804], [2.61, 1.961, 13.227], [3.916, 1.122, 10.427], [6.19, 2.563, 12.566], [8.352, 6.4, 8.034], [6.032, 5.204, 6.918], [10.206, 9.215, 9.175], [9.204, 3.616, 22.732], [1.698, 10.476, 22.113], [9.851, 2.071, 20.887], [8.718, 1.178, 13.932], [8.054, 3.102, 18.641], [9.844, 6.831, 18.677], [3.141, 8.877, 22.561], [8.527, 10.61, 18.334], [7.459, 4.885, 20.697], [6.562, 10.265, 18.409], [9.782, 8.96, 24.376], [5.698, 3.946, 21.265], [1.729, 1.882, 24.038], [2.91, 1.84, 22.375], [7.296, 2.602, 14.184], [4.777, 5.95, 21.277], [9.286, 1.916, 17.554], [3.958, 3.658, 22.527], [8.515, 1.697, 22.527], [0.419, 0.389, 20.498], [2.708, 8.496, 20.561], [6.639, 5.033, 23.272], [5.745, 0.354, 21.562], [1.639, 6.765, 12.697], [9.595, 7.31, 22.49], [7.041, 8.023, 24.303], [5.766, 6.897, 23.351], [2.938, 10.664, 18.456], [9.709, 10.452, 22.236], [1.333, 3.832, 22.238], [1.81, 8.928, 24.191], [6.738, 2.283, 21.793], [2.088, 6.833, 18.666], [0.455, 7.203, 23.951], [1.552, 7.092, 22.253], [2.005, 1.881, 20.541], [5.958, 7.86, 20.264], [2.204, 5.336, 20.587], [1.721, 5.307, 24.261], [3.681, 1.973, 18.852], [5.538, 1.486, 18.151], [5.574, 3.084, 15.274], [6.962, 7.327, 16.911], [4.522, 1.823, 20.757], [8.548, 5.52, 22.492], [4.78, 7.092, 18.727], [0.868, 3.623, 20.203], [10.402, 3.946, 18.376], [0.765, 7.083, 20.186], [2.852, 5.453, 22.552], [0.341, 3.665, 23.932], [7.307, 8.056, 18.778], [8.211, 8.82, 22.898], [9.724, 1.7, 24.22], [3.172, 8.603, 18.473], [10.07, 5.301, 20.748], [8.684, 8.025, 16.272], [7.208, 10.613, 22.896], [3.613, 5.469, 19.088], [9.745, 5.491, 24.272], [0.424, 1.155, 18.644], [5.225, 8.668, 22.114], [7.252, 7.254, 21.842], [4.933, 9.496, 19.478], [3.77, 7.043, 23.613], [4.136, 0.301, 22.799], [2.361, 10.566, 15.208], [-0.043, 8.986, 19.967], [8.721, 5.011, 19.052], [5.043, 3.969, 19.29], [3.565, 5.294, 16.944], [0.516, 10.55, 23.826], [6.956, 8.891, 13.494], [4.27, 9.606, 13.39], [1.59, 3.981, 16.72], [3.438, 7.962, 16.385], [7.955, 9.97, 15.054], [1.257, 9.028, 17.605], [3.032, 2.189, 16.796], [9.749, 8.859, 17.846], [2.461, 3.681, 18.824], [6.351, 9.361, 16.685], [0.37, 2.254, 16.173], [6.305, 3.467, 17.261], [4.098, 1.512, 14.691], [7.394, 5.472, 17.631], [7.09, 9.798, 20.519], [2.568, 8.701, 14.119], [6.098, 0.634, 14.22], [0.342, 1.328, 14.046], [2.574, 4.427, 12.477], [10.017, 10.39, 16.309], [1.51, 0.509, 16.918]]}, "notes_on_the_results": {"known_limit": "Where our DFT code holds a lanthanide's 4f shell in the core, it uses pslibrary's PAW files with an added f projector. That projector was set by agreement with VASP, so a repeat in VASP isn't wholly independent. "}, "run_times": ["melt and quench of 2 cells with the learned potential PET-MAD, 64 runs (165 atoms): 3,005 to 5,240 s each on 4 vCPUs (AMD EPYC).", "r²SCAN relaxation in our DFT code, 128 runs (165 atoms): 149 to 958 s each on 16 vCPUs (AMD EPYC, Intel Xeon).", "HSE06 single point in our DFT code, 4 runs (165 atoms): 611 to 1,019 s each on 16 vCPUs (AMD EPYC, Intel Xeon)."]}